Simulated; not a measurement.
{"formula": "CuMg2WO6", "space_group": "P1", "property": "electric field gradients and quadrupole couplings", "method": {"name": "r²SCAN+U (U = 3 eV on Cu and 3 eV on W)", "program": "dft", "known_error": "In our tests on 74 crystals, none a known magnet or with a U, 83 quadrupole couplings lay typically 10% from the measured ones, but small ones can be far off, and in four salts with nearly degenerate d orbitals Fe's Mössbauer splittings were mostly 1.6 to 3 times too large."}, "notes": ["The gradients are for atoms at rest. Vzz is the tensor's principal value of largest size. A coupling is the size of eQVzz/h, for the isotope's tabulated quadrupole moment Q (Stone, IAEA, INDC(NDS)-0833, 2021). A site's number counts its element's sites in the structure's order.", "Spin–orbit coupling is left out, which can move the gradients at and beside W. In our tests it moved some heavy elements' by next to nothing, and Bi's in Bi₂Se₃ by over half.", "We haven't compared a gradient at W with measurement, so the known error doesn't cover it.", "The gradients are those of the magnetic state, whose order, uneven filling of the orbitals or slight distortion can give a site a gradient or an asymmetry that the structure's symmetry forbids. Where it makes a site's atoms differ, the largest is given. An NQR line leaves out the hyperfine field of that order, which would split it.", "The remaining notes are on the crystal's structure and ground state.", "In our tests on ten oxides and oxychlorides of divalent Cu, the gap in r²SCAN with a U missed measured ones by 0.4 eV on average, and was from 1.0 too narrow to 0.4 too wide.", "r²SCAN+U can choose the wrong magnetic order, or give one to a crystal that really has none."], "caution": "Some of these results are doubtful; see the notes after them.", "structure": {"cell": {"a": 5.061, "b": 5.191, "c": 5.613, "alpha": 62.35, "beta": 63.06, "gamma": 61.46}, "sites": [["Cu", "1a", 0, 0, 0], ["Mg", "1a", 0.238, 0.238, 0.2512], ["Mg", "1a", 0.7336, 0.7485, 0.7465], ["W", "1a", 0.5306, 0.5416, 0.3584], ["O", "1a", 0.161, 0.811, 0.5113], ["O", "1a", 0.3425, 0.6289, 0.0563], ["O", "1a", 0.4539, 0.1746, 0.5347], ["O", "1a", 0.6319, 0.935, 0.0615], ["O", "1a", 0.7983, 0.4771, 0.527], ["O", "1a", 0.9107, 0.3664, 0.0629]], "relaxed_in": "r²SCAN+U (U = 3 eV on Cu and 3 eV on W)", "starting_structure": "a calculated one from the Materials Project"}, "values": {"sites": {"Cu": {"Vzz_1e21_V_per_m2": -15.0, "asymmetry": 0.3, "Vzz_axis": "at 81° to its shortest bond (to O)", "isotope": "63Cu", "quadrupole_coupling_size_MHz": 79.8, "highest_NQR_line_MHz": 40.5}, "Mg1": {"Vzz_1e21_V_per_m2": 0.82, "asymmetry": 0.75, "isotope": "25Mg", "quadrupole_coupling_size_MHz": 3.94, "highest_NQR_line_MHz": 1.09}, "Mg2": {"Vzz_1e21_V_per_m2": -0.54, "asymmetry": 0.82, "isotope": "25Mg", "quadrupole_coupling_size_MHz": 2.59, "highest_NQR_line_MHz": 0.706}, "W": {"Vzz_1e21_V_per_m2": 20.0, "asymmetry": 0.29}, "O1": {"Vzz_1e21_V_per_m2": 1.88, "asymmetry": 0.83, "isotope": "17O", "quadrupole_coupling_size_MHz": 1.16, "highest_NQR_line_MHz": 0.316}, "O2": {"Vzz_1e21_V_per_m2": 5.75, "asymmetry": 0.33, "isotope": "17O", "quadrupole_coupling_size_MHz": 3.56, "highest_NQR_line_MHz": 1.05}, "O3": {"Vzz_1e21_V_per_m2": 1.85, "asymmetry": 0.75, "isotope": "17O", "quadrupole_coupling_size_MHz": 1.14, "highest_NQR_line_MHz": 0.316}, "O4": {"Vzz_1e21_V_per_m2": 6.42, "asymmetry": 0.34, "isotope": "17O", "quadrupole_coupling_size_MHz": 3.98, "highest_NQR_line_MHz": 1.17}, "O5": {"Vzz_1e21_V_per_m2": -1.93, "asymmetry": 0.66, "isotope": "17O", "quadrupole_coupling_size_MHz": 1.19, "highest_NQR_line_MHz": 0.334}, "O6": {"Vzz_1e21_V_per_m2": 4.75, "asymmetry": 0.69, "isotope": "17O", "quadrupole_coupling_size_MHz": 2.94, "highest_NQR_line_MHz": 0.818}}}, "ground_state": {"method": "r²SCAN+U", "program": "dft", "energy_above_hull_meV_per_atom": 87, "magnetic_order": "antiferromagnetic"}, "notes_on_the_results": {"notes": ["By Löwdin's projections, Cu's d orbitals hold 9.25 electrons, and dxy + dx²−y² − (dxz + dyz)/2 − dz² is −0.64, with z along the axis of Vzz. These counts move charge from anions to cations, so they compare only between sites with like neighbours, and to about 0.03 electron. A positive imbalance makes Vzz more positive, but uneven p orbitals, which aren't counted, often outweigh it.", "Where the asymmetry is near 1, Vzz's sign and axis say little.", "The remaining notes are on the crystal's structure and ground state.", "The electrons with a U may settle in several states, and this is the lowest that a search found in this cell."]}, "run_times": {"this_property": ["r²SCAN+U single point with electric field gradients (20 atoms, 192 k-points, spin-polarised): 66 s on 16 vCPUs (AMD EPYC).", "r²SCAN+U single point (20 atoms, 192 k-points, spin-polarised): 1.7 min on 16 vCPUs (Intel Xeon).", "Together these used 45 vCPU-minutes."]}}